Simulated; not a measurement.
{"formula": "TiO2", "space_group": "P4_2/mnm", "property": "the elastic constants, and the bulk, shear and Young's moduli, in a hybrid", "method": {"name": "small strains in a hybrid, starting from the crystal as relaxed in r²SCAN0", "program": "dft", "run_in": "r²SCAN0", "as_run": ["The DFT code strained the relaxed crystal in r²SCAN0. Its stresses are corrected for a coarse k-mesh by runs of r²SCAN."], "in_general": "The crystal is strained slightly along each independent direction, in the hybrid that relaxed it and its own magnetic order. Each cell's atoms are relaxed on a coarse k-mesh, and r²SCAN's change of stress on a fine one corrects for that, except in a magnetic or correlated insulator, or where a strain nearly closes r²SCAN's gap. The moduli are Hill's means at 0 K. The DFT code relaxes the crystal and each strained cell's atoms, and gives the stresses. Our own scripts combine them and fit the constants."}, "notes": ["The DFT code strained the relaxed crystal in r²SCAN0. Its stresses are corrected for a coarse k-mesh by runs of r²SCAN."], "structure": {"cell": {"a": 4.557, "c": 2.94}, "sites": [["Ti", "2a", 0, 0, 0], ["O", "4f", 0.3049, 0.3049, 0]], "relaxed_in": "r²SCAN0", "starting_structure": "a measured one from the Crystallography Open Database"}, "values": {"bulk_modulus_in_GPa": 259, "shear_modulus_in_GPa": 133, "Young's_modulus_in_GPa": 341}, "notes_on_the_results": {"notes": ["Elastic constants in GPa (atoms relaxed under strains of about 1%, x along a and y in the plane of a and b): C₁₁ = 324, C₁₂ = 215, C₁₃ = 182, C₃₃ = 569, C₄₄ = 141, C₆₆ = 258.", "A polycrystal, by Hill's mean: bulk modulus 259 GPa, shear modulus 133 GPa, Young's modulus 341 GPa, Poisson's ratio 0.28.", "Held at the hybrid's lattice and not its own, and with its atoms relaxed, r²SCAN gives a bulk modulus of 260 GPa and a shear modulus of 117 GPa."]}, "run_times": {"this_calculation": ["r²SCAN relaxation in a fixed cell for the elastic constants, 5 runs (6 atoms, 300 k-points): from 10 s (3 steps) to 28 s (5 steps) on 4 vCPUs, summing to 1.7 min.", "r²SCAN0 relaxation in a fixed cell for the elastic constants, 4 runs (6 atoms, 108 k-points): from 69 s (4 steps) to 79 s (3 steps) on 16 vCPUs (AMD EPYC), summing to 5.0 min.", "r²SCAN single point for the elastic constants, 8 runs (6 atoms): from 3 s (108 k-points) to 8 s (300 k-points) on 4 vCPUs, summing to 39 s.", "Together these used 89 vCPU-minutes."]}}